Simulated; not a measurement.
{"property": "adsorption energy", "adsorbate": "H2S", "adsorbate_name": "hydrogen sulfide", "adsorbate_formula": "H2S", "surface": "α-cristobalite SiO₂(101) with 4.9 single silanols per nm²", "series": ["Adsorption of the hydrides of Si, P, S and Cl on α-cristobalite SiO₂(101) with 4.9 single silanols per nm², changing the element", "Adsorption of the hydrides of group 16 on α-cristobalite SiO₂(101) with 4.9 single silanols per nm², changing the element", "Adsorption of H2S and the thiols, RSH, on α-cristobalite SiO₂(101) with 4.9 single silanols per nm², changing the group R", "Adsorption of H2S on hydroxylated crystalline oxides, changing the oxide", "Adsorption of H2S on hydroxylated SiO₂, changing its form and face", "Adsorption of H2S on the metals, nitrides and oxides that meet in selective deposition, changing the surface", "Adsorption of H2S on α-cristobalite SiO₂(101), changing how the surface is ended"], "definition": "The energy of the slab with one adsorbate, less those of the relaxed clean slab and the free adsorbate, so that a negative one means binding. It has no zero-point, thermal or spin–orbit term.", "method": "Plane-wave PAW DFT, with a dipole correction and Gaussian smearing of 0.01 eV, extrapolated to none. r²SCAN+rVV10 relaxed the slabs at a cutoff of 570 eV with the Γ point. rev-vdW-DF2, RPBE-D3, HSE06-D3 and ωB97M-V are self-consistent single points on those structures, at 510 eV (570 for ωB97M-V). D3 is the dftd3 library's, with zero damping for RPBE and Becke–Johnson damping for HSE06. The free adsorbate is in a box, at Γ. The DFT code's cutoffs are the middle of a smooth edge, and its single points have its search for lower electronic states. The slab's runs have no spin, and that with the adsorbate was tested for a magnetic state.", "slab": "The slab was cut from the bulk crystal, with two sheets of tetrahedra. Its lowest layers are held at the bulk's places, and their cut bonds are capped with H. Its top was annealed with the learned potential PET-MAD-S 1.6, and r²SCAN+rVV10 then chose among several forms. Its cell has 64 O, 32 Si and 16 H, and one adsorbate on one side, which is 0.61 per nm².", "search": "The learned potential PET-MAD with D3 and another learned potential proposed poses from 208 starts and 48 further moves. DFT took a few steps in 10 trials, and went on to relax 4. The search was for the whole molecule, and didn't look for its reactions, whose products may lie much lower. Starts were put in contact, so a barrier may lie between the gas and a structure here.", "known_errors": "Against 14 measured energies of small molecules on hydroxylated silica, r²SCAN+rVV10 failed our check. It missed them by 0.51 eV on average (95% of their mean), mostly binding too strongly, and changes between like cases by 0.30 eV (326%). The other methods' errors in the energies were 83% in rev-vdW-DF2, 78% in RPBE-D3, 101% in HSE06-D3 and 93% in ωB97M-V. All but one of those cases set a powder against the best site of a small patch of glass, which has deep hollows and strained Si. They leave out additions across a Si–O bond, by a rule made after the first results. On quartz, the one crystal, r²SCAN+rVV10's error was 5%. In 76 adsorptions of molecules on silicon and, less often, its oxide and nitride, mostly weak ones, the mean differences from our values corrected to CCSD(T) were 8% (0.05 eV) for r²SCAN+rVV10, 10% for rev-vdW-DF2, 12% for ωB97M-V, 15% for RPBE-D3 and 17% for HSE06-D3. In 70 random cases, two searches that were at least as thorough as this one differed by over 0.05 eV in five (by up to 1.2 eV, or about 50%), and in a sixth only one of them found a minimum with the molecule whole. So a lower structure is missed in a few per cent or more. In 25 cases, 1.3 to 2 times the area moved the energy by 0.02 eV on average (1%), and 0.19 at most. In 27 cases on nine crystalline faces, a slab half as thick again moved it by 0.01 eV on average (1%) and 0.08 at most, but on rutile TiO₂(110) the thickness moved it by up to 0.3 eV (12%).", "adsorption_energy_eV": {"r²SCAN+rVV10": -0.41, "rev-vdW-DF2": -0.37, "RPBE-D3": -0.38, "HSE06-D3": -0.45, "ωB97M-V": -0.37}, "agreement": "The 5 functionals agree on the sign. They span 0.08 eV, or 20% of r²SCAN+rVV10's value.", "in_r²SCAN+rVV10": {"geometry": {"about": "A bond here is a distance within 0.4 Å of the sum of two covalent radii, or 0.3 Å with H.", "binding": "No atom of it is within bonding distance of the surface. It accepts 1 hydrogen bond.", "hydrogen_bonds_ang": [{"surface O–H···S": 2.38}], "height_of_its_lowest_S_over_the_outermost_O_ang": 1.35, "its_most_changed_bonds_free_and_adsorbed_ang": {"S–H": [[1.341, 1.346], [1.341, 1.345]]}, "largest_move_in_the_slab_but_for_H_ang": {"O": 0.37}, "shortest_distance_to_its_periodic_images_ang": 11.28}, "parts_of_the_energy_eV": {"straining_the_slab": 0.08, "straining_the_adsorbate": 0.0, "joining_the_two_in_those_shapes": -0.49}, "rVV10's_term_within_the_whole_eV": -0.11, "bader_charges_e": {"net_on_the_adsorbate's_atoms": 0.04, "at_its_closest_bonds_before_and_after": {"surface H (which had bonds to 1 O)": [0.62, 0.61], "adsorbate S (which had bonds to 2 H)": [0.06, 0.0]}}, "dipole_of_the_free_adsorbate_debye": 1.01, "shift_of_the_vacuum_level_on_adsorption_eV": 0.04, "vibrations": {"about": "Harmonic and unscaled. The slab is fixed. Modes against the surface are rough, and those under 100 cm⁻¹ aren't listed.", "free_per_cm": [2717, 2702, 1202], "adsorbed_per_cm": [2672, 2660, 1198, 353, 321, 126], "change_of_zero_point_energy_on_adsorption_eV": 0.06}, "other_relaxed_structures": [{"binding": "No atom of it is within bonding distance of the surface. It donates 1 hydrogen bond and accepts 1 hydrogen bond.", "energy_from_the_same_zero_eV": -0.4}], "structure": {"about": "In Å, from the slab's nearest atom, with z along the outward normal.", "cell_ang": [[12.857, 0.0, 0.0], [-2.052, 12.692, 0.0], [0.0, 0.0, 25.0]], "adsorbate": ["S -1.27 -1.73 1.02", "H -2.27 -1.57 0.13", "H -0.64 -2.62 0.23"], "nearest_atoms_of_the_slab": ["H 0.00 0.00 0.00", "O -3.66 -0.81 -1.70", "O 0.03 -3.97 -1.70", "O -1.19 -0.67 -2.56", "Si -1.24 -4.97 -1.79", "O -5.25 -2.52 -0.36", "O 1.17 -1.61 -2.21", "Si -2.66 -0.01 -2.69", "O -1.59 -5.67 -0.36", "O 0.42 0.50 -0.72", "Si -4.96 -1.79 -1.79", "H -5.03 -3.46 -0.29", "Si 1.07 -3.16 -2.65", "O -2.56 -4.10 -2.15", "Si 0.32 -0.23 -2.17"]}}, "orbital_levels_from_the_vacuum_eV": {"about": "A thin slab's edges differ from a thick crystal's, and may be those of either face. An empty level within 1.2 eV of the vacuum is left out.", "r²SCAN+rVV10": {"clean_slab_over_the_whole_zone": {"highest_filled": -8.31, "lowest_empty": -1.59}, "free_adsorbate": {"highest_filled": -6.54}, "with_the_adsorbate_on_the_mesh": {"highest_filled": -7.21, "lowest_empty": -1.63, "shares_of_those_on_the_adsorbate": [0.87, 0.06]}}, "HSE06": {"clean_slab_over_the_whole_zone": {"highest_filled": -9.17, "lowest_empty": -1.4}, "free_adsorbate": {"highest_filled": -7.17}, "with_the_adsorbate_on_the_mesh": {"highest_filled": -7.79, "lowest_empty": -1.45, "shares_of_those_on_the_adsorbate": [0.87, 0.09]}}}, "runs_below": "They are those on the slab with its adsorbate, and any that ran out of memory. The references' had like inputs, and are left out with their warnings. The first steps were stopped after six on purpose, which the DFT code can call a failure.", "run_times": ["relaxations with a learned potential, and not DFT, 2 runs (115 atoms): 2 to 14 s each on one shared H100.", "anneals by molecular dynamics, and relaxations with a learned potential, and not DFT (115 atoms): 34 s on one shared H100.", "search for poses with the learned potential PET-MAD-S 1.6.0 and D3 (115 atoms): 888 s on 16 vCPUs (AMD EPYC).", "r²SCAN+rVV10 first steps from several poses in the DFT code, 3 runs (115 atoms): 115 to 183 s each on 8 vCPUs (AMD EPYC).", "r²SCAN+rVV10 relaxation, 4 runs (115 atoms): 20 to 44 s each on 8 vCPUs (AMD EPYC).", "r²SCAN+rVV10 forces at displaced structures, for vibrations, in the DFT code (115 atoms): 376 s on 8 vCPUs (AMD EPYC).", "r²SCAN+rVV10 single point, 2 runs (115 atoms): 72 to 112 s each on 8 vCPUs (AMD EPYC).", "rev-vdW-DF2 and RPBE single points (115 atoms): 26 s on 8 vCPUs (AMD EPYC).", "HSE06 single point (115 atoms): 18 s on one H200.", "ωB97M-V single point (115 atoms): 20 s on one H200."]}